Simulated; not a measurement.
{"formula": "Zr2PtGa2", "space_group": "C2/m", "property": "Bader charges", "method": {"name": "r²SCAN, with Bader's analysis of the density", "program": "our DFT code", "known_error": "In our tests on over 100 crystals, our DFT code's and VASP's mean charges of an element differed by 0.01 e in the median, and by about 0.3 e at most, in perchlorates, where our DFT code's match a calculation with all the electrons."}, "notes": ["Sites are numbered by element in the order of the structure's list, and are given only where an element's atoms differ by 0.05 e or more.", "A Bader charge is not an oxidation state: in a salt it's usually smaller, and in an alloy it also counts how the atoms share the space.", "Our own script averages the atoms' charges, and gives any maximum of the density on a bond between two like atoms of a non-metal or metalloid to those atoms.", "Electrons between the atoms, as in an electride, count as an atom's unless the density has a maximum there.", "The values leave out spin–orbit coupling."], "structure": {"cell": {"a": 10.202, "b": 4.084, "c": 9.784, "beta": 116.03}, "sites": [["Zr", "4i", 0.0034, 0, 0.1789], ["Zr", "4i", 0.1824, 0, 0.6109], ["Pt", "4i", 0.285, 0, 0.1666], ["Ga", "4i", 0.3625, 0, 0.9454], ["Ga", "4i", 0.4619, 0, 0.6095]], "relaxed_in": "r²SCAN", "starting_structure": "a calculated one from the Alexandria database"}, "values": {"mean_charges_e": {"Zr": 1.53, "Pt": -1.78, "Ga": -0.63}, "charges_of_unlike_sites_e": {"Zr1": 1.57, "Zr2": 1.49, "Ga1": -0.14, "Ga2": -1.13}, "mean_basin_volumes_Å3": {"Zr": 15.4, "Pt": 23.9, "Ga": 18.4}}, "ground_state": {"method": "r²SCAN", "program": "our DFT code", "energy_above_hull_meV_per_atom": 62, "magnetic_order": "none"}, "notes_on_the_results": {"notes": ["The remaining notes are on the crystal's structure and ground state.", "Another structure of this formula, one from Alexandria in space group P4/mbm, lies 43 meV per atom below the crystal."]}, "run_times": {"this_property": ["Our DFT code, r²SCAN single point with Bader charges (10 atoms, 540 k-points): 23 s on 16 vCPUs (Intel Xeon)."]}}